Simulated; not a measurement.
{"formula": "ZnRe2O8·4H2O", "space_group": "P-1", "property": "electric field gradients and quadrupole couplings", "method": {"name": "r²SCAN+rVV10", "program": "dft", "known_error": "In our tests on 74 crystals, 83 quadrupole couplings of various elements lay typically 10% from the measured ones, and within 25% four times in five, though small ones can be far off."}, "notes": ["The gradients are for atoms at rest. Vzz is the tensor's principal value of largest size. A coupling is the size of eQVzz/h, for the isotope's tabulated quadrupole moment Q (Stone, IAEA, INDC(NDS)-0833, 2021). A site's number counts its element's sites in the structure's order. The gradients are calculated with harder PAW data than usual, which can change the gradients at elements other than Re by about a tenth.", "Spin–orbit coupling is left out, which can move the gradients at and beside Re. In our tests it moved some heavy elements' by next to nothing, and Bi's in Bi₂Se₃ by over half.", "Our tests had no ²H. Where water or a CH₃, NH₃ or NH₄ group turns, a measured coupling is an average, and can be far smaller.", "The remaining notes are on the crystal's structure and ground state.", "In a crystal of molecules, the gap in r²SCAN+rVV10 was typically 35 to 45% narrower than by G₀W₀ in our tests."], "values": {"sites": {"Zn": {"Vzz_1e21_V_per_m2": 5.15, "asymmetry": 0.37, "isotope": "67Zn", "quadrupole_coupling_size_MHz": 15.2, "highest_NQR_line_MHz": 4.44}, "Re": {"Vzz_1e21_V_per_m2": -3.97, "asymmetry": 0.72, "Vzz_axis": "at 25° to its shortest bond (to O)", "isotope": "187Re", "quadrupole_coupling_size_MHz": 186, "highest_NQR_line_MHz": 51.6}, "O1": {"Vzz_1e21_V_per_m2": -14.0, "asymmetry": 0.67, "isotope": "17O", "quadrupole_coupling_size_MHz": 8.67, "highest_NQR_line_MHz": 2.42}, "O2": {"Vzz_1e21_V_per_m2": -13.7, "asymmetry": 0.7, "isotope": "17O", "quadrupole_coupling_size_MHz": 8.46, "highest_NQR_line_MHz": 2.35}, "O3": {"Vzz_1e21_V_per_m2": 4.0, "asymmetry": 0.38, "isotope": "17O", "quadrupole_coupling_size_MHz": 2.47, "highest_NQR_line_MHz": 0.723}, "O4": {"Vzz_1e21_V_per_m2": 3.52, "asymmetry": 0.11, "isotope": "17O", "quadrupole_coupling_size_MHz": 2.18, "highest_NQR_line_MHz": 0.651}, "O5": {"Vzz_1e21_V_per_m2": 2.69, "asymmetry": 0.17, "isotope": "17O", "quadrupole_coupling_size_MHz": 1.67, "highest_NQR_line_MHz": 0.497}, "O6": {"Vzz_1e21_V_per_m2": 2.88, "asymmetry": 0.26, "isotope": "17O", "quadrupole_coupling_size_MHz": 1.78, "highest_NQR_line_MHz": 0.527}, "H1": {"Vzz_1e21_V_per_m2": 3.52, "asymmetry": 0.14, "isotope": "2H", "quadrupole_coupling_size_MHz": 0.243, "highest_NQR_line_MHz": 0.191}, "H2": {"Vzz_1e21_V_per_m2": 3.49, "asymmetry": 0.14, "isotope": "2H", "quadrupole_coupling_size_MHz": 0.241, "highest_NQR_line_MHz": 0.189}, "H3": {"Vzz_1e21_V_per_m2": 3.59, "asymmetry": 0.13, "isotope": "2H", "quadrupole_coupling_size_MHz": 0.248, "highest_NQR_line_MHz": 0.194}, "H4": {"Vzz_1e21_V_per_m2": 3.55, "asymmetry": 0.12, "isotope": "2H", "quadrupole_coupling_size_MHz": 0.245, "highest_NQR_line_MHz": 0.191}}}, "structure": {"cell": {"a": 6.815, "b": 6.341, "c": 6.921, "alpha": 65.8, "beta": 70.1, "gamma": 72.33}, "sites": [["Zn", "1a", 0, 0, 0], ["Re", "2i", 0.4296, 0.672, 0.7091], ["O", "2i", 0.0202, 0.3358, 0.7807], ["O", "2i", 0.1268, 0.0814, 0.1846], ["O", "2i", 0.3044, 0.8993, 0.813], ["O", "2i", 0.3, 0.3236, 0.3861], ["O", "2i", 0.3296, 0.718, 0.4946], ["O", "2i", 0.3841, 0.4077, 0.9119], ["H", "2i", 0.1015, 0.5434, 0.2613], ["H", "2i", 0.1268, 0.3329, 0.6446], ["H", "2i", 0.1992, 0.9561, 0.2916], ["H", "2i", 0.2222, 0.1926, 0.0933]], "relaxed_in": "r²SCAN+rVV10", "starting_structure": "a guess, made by putting other elements into another crystal's structure, and relaxing or resizing it with learned potentials"}, "ground_state": {"method": "r²SCAN+rVV10", "program": "dft", "energy_above_hull_meV_per_atom": 0, "magnetic_order": "none"}, "notes_on_the_results": {"notes": ["By Löwdin's projections, Re's d orbitals hold 4.58 electrons, and dxy + dx²−y² − (dxz + dyz)/2 − dz² is −0.02, with z along the axis of Vzz. These counts move charge from anions to cations, so they compare only between sites with like neighbours, and to about 0.03 electron. A positive imbalance makes Vzz more positive, but uneven p orbitals, which aren't counted, often outweigh it."]}, "run_times": {"this_property": ["r²SCAN+rVV10 single point with electric field gradients (23 atoms, 150 k-points, 800 eV cutoff): 57 s on 16 vCPUs (Intel Xeon).", "r²SCAN+rVV10 single point (23 atoms, 150 k-points): 15 s on 16 vCPUs (Intel Xeon).", "Together these used 19 vCPU-minutes."]}}